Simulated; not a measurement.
{"formula": "TmMoO4Cl", "space_group": "C2/m", "property": "elastic stiffness", "method": {"name": "r²SCAN, from the stresses under strains of about 1% with the atoms relaxed, at 0 K", "program": "our DFT code", "known_error": "In our tests of r²SCAN on semiconductors and insulators without moments, the bulk modulus was typically 6% from the measured one (167 crystals), and the shear modulus 4%, mostly too high (57)."}, "notes": ["The constants are the independent ones, in Voigt's notation, with x along a and y in the plane of a and b.", "With 4f held in the core, any softening from those electrons' order or their response to a strain is left out. In our tests on 19 such crystals of trivalent lanthanides, eight of them elements, the bulk modulus was typically 4% from the measured one.", "The remaining notes are on the crystal's structure and ground state.", "Tm is calculated as trivalent, with its 4f electrons held in the core, so their moment and levels are left out. Its PAW file is pslibrary's, regenerated with an added f projector that was set by agreement with VASP.", "Tm's empty 4f level may really lie below the conduction band, and narrow the gap.", "The gap in r²SCAN is usually too narrow, unless a real 4f level lies inside it."], "caution": "Some of these results are doubtful; see the notes after them.", "structure": {"cell": {"a": 10.124, "b": 7.128, "c": 6.766, "beta": 107.53}, "sites": [["Tm", "4i", 0.2229, 0, 0.1105], ["Mo", "4i", 0.3626, 0, 0.7314], ["O", "4i", 0.2958, 0, 0.4626], ["O", "4i", 0.456, 0, 0.1973], ["O", "8j", 0.2013, 0.3081, 0.1541], ["Cl", "4i", 0.0091, 0, 0.7648]], "relaxed_in": "r²SCAN", "starting_structure": "a calculated one from the Materials Project"}, "values": {"bulk_modulus_GPa": null, "shear_modulus_GPa": null, "young_modulus_GPa": null, "poisson_ratio": null, "elastically_stable": null, "elastic_constants_GPa": {"C11": 164, "C12": 47.9, "C13": 71.8, "C22": 170, "C23": 28.5, "C33": 133, "C44": 16.9, "C55": 39.6, "C66": 3.3, "C15": 9.5, "C25": -2.1, "C35": -3.9, "C46": 7.6}, "density_g_per_cm3": 5.2}, "ground_state": {"method": "r²SCAN", "program": "our DFT code", "energy_above_hull_meV_per_atom": 0, "magnetic_order_without_4f_moments": "none"}, "notes_on_the_results": {"notes": ["No moduli are given, since a strain in the proportions ε₄ = −0.4, ε₆ = 1 costs too little to tell whether the crystal is mechanically stable."]}, "run_times": {"this_property": ["Our DFT code, r²SCAN relaxation in a fixed cell for the elastic constants, 9 runs (14 atoms, 84 k-points): from 11 s to 27 s (both of those: 6 steps) on 16 vCPUs (AMD EPYC), summing to 2.8 min."]}}